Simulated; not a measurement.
{"formula": "Pb3Po2Br2", "space_group": "C2/m", "property": "refractive index and optical absorption", "method": {"name": "r²SCAN+rVV10 by independent particles, moved to HSE06's gap, without excitons, local fields, phonons or spin–orbit coupling", "program": "dft", "known_error": "In our test on PbTe, whose gap spin–orbit coupling nearly closes, this method falsely made it a solar cell of 28% efficiency."}, "notes": ["If p, d or f levels of Pb and Po form a band edge, spin–orbit coupling mixes them, which can shrink the spread between polarisations.", "The onsets share the error of HSE06's gap. In our tests on ten halides of Tl or Pb, HSE06 without spin–orbit coupling missed the measured gap by 0.3 eV on average, either way.", "In our tests on five halides of Tl or Pb, HSE06's gap with the coupling was 0.4 to 1.0 eV narrower than the measured one.", "Coordinates of k are in the reciprocal axes of the conventional cell.", "The remaining notes are on the crystal's structure and ground state.", "Nearly all the compounds of Po from which the hull is built are copies of like elements' compounds, so a missing competing phase is likelier than usual.", "Without spin–orbit coupling, the gap in r²SCAN+rVV10 of a compound of Pb, Bi or Po can be far wider than the real one, as it is in PbTe and Bi₂Te₃.", "With spin–orbit coupling a gap in r²SCAN+rVV10 is usually too narrow, so it needn't be nearer the real one than the gap without."], "caution": "Some of these results are doubtful; see the notes after them.", "structure": {"cell": {"a": 15.042, "b": 4.621, "c": 7.555, "beta": 101.52}, "sites": [["Pb", "2a", 0, 0, 0], ["Pb", "4i", 0.2599, 0, 0.7729], ["Po", "4i", 0.3831, 0, 0.1674], ["Br", "4i", 0.126, 0, 0.3649]], "relaxed_in": "r²SCAN+rVV10", "starting_structure": "a guess, made by putting other elements into another crystal's structure, with its cell estimated from like compounds, by learned potentials and a fit to DFT's volumes"}, "values": {"refractive_index_at_long_wavelengths": 3.47, "electronic_permittivity": 12.2, "refractive_index_at_589_nm": 4.87, "refractive_index_at_589_nm_by_polarisation": {"at 26° from c": 3.51, "along b": 5.57, "at 15° from a": 5.51}, "birefringence_at_long_wavelengths": 0.864, "birefringence_at_589_nm": 2.069, "abbe_number": null, "onset_of_direct_absorption_at_1_per_μm_eV": 1.3, "onset_above_band_gap_eV": 0.17, "onset_of_direct_absorption_at_10_per_μm_eV": 1.94, "direct_absorption_at_589_nm_per_μm": 25, "efficiency_of_an_ideal_solar_cell_0.5_μm_thick_by_direct_absorption_percent": 26.8}, "ground_state": {"method": "r²SCAN+rVV10", "program": "dft", "energy_above_hull_meV_per_atom": 47, "magnetic_order": "none"}, "notes_on_the_results": {"notes": ["Spin–orbit coupling takes much of HSE06's gap, so this spectrum, which lacks it, may be far from the real one.", "Every transition is moved up by 0.18 eV, which makes the least direct gap 1.21 eV, as in HSE06. The band gap in HSE06 is 1.13 eV, and without phonons nothing is absorbed between the two.", "The transition across r²SCAN+rVV10's least direct gap, at a point near k = (0.9, 0, 0.24), is allowed: its Kane energy 2|p|²/m is 1.23 eV, as a mean over polarisations.", "Some polarisation reaches 1 per μm at 1.23 eV, and at 2.03 eV all of them do, a spread of 0.79 eV. The first polarisation lies at 16° from a and the last at 29° from c, 89° apart.", "Up to 8 eV, the mean ε₂, smoothed by 0.1 eV, has peaks of 20 at 2.4 eV and 2.9 at 7.9 eV.", "Light of 589 nm lies above the direct gap, so the index there is the real part of a complex one, which we haven't tested and which can change fast with the wavelength. The mean index doesn't rise from 656 nm to 486, where it is 4.70 and 4.16, so it has no Abbe number.", "The mean indices, the absorption, its onsets and the efficiency are from n and k averaged over the three principal polarisations, whose permittivities are the eigenvalues of the complex tensor. The electronic permittivity is the mean of those eigenvalues in the static limit, and so needn't be the mean index squared. At 589 nm the three polarisations have indices of 3.51, 5.51 and 5.57, and coefficients 4πk/λ of 2.0, 21 and 52 per μm. The onsets that are given for single polarisations are for linear ones, which needn't be these. Where the polarisations differ much, a real film or powder can be far from their mean, depending on its grains' size and orientation.", "Sunlight (AM1.5G) offers 43.4 mA/cm² above the band gap of 1.13 eV, of which a film 500 nm thick on a mirror, with no reflection at its front, absorbs 35.0 by direct transitions. With only the radiative loss of a perfect absorber with that gap, a film's efficiency would be 26.8%.", "Spin–orbit coupling, which is left out, narrows the least direct gap by 1.05 eV, and may move the onsets by as much. A solar cell's efficiency could be far from this one.", "Spin–orbit coupling may invert these bands, which would make this spectrum's edge false."]}, "run_times": {"this_property": ["HSE06 single point with band energies (7 atoms, 72 k-points, bands at 6 k-points): 36 s on 16 vCPUs (Intel Xeon).", "r²SCAN+rVV10 single point with independent-particle optics, 2 runs (7 atoms, 128 k-points): 52 s (1 k-point for the optics, 13 empty bands) and 16 min (44 empty bands, k·p interpolation between the k-points) on 4 vCPUs (Intel Xeon).", "Together these used 76 vCPU-minutes."]}}